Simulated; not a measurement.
{"formula": "YScO3", "space_group": "Ibca", "property": "point defect", "of": {"defect": "interstitial Y"}, "method": {"name": "r²SCAN supercell at one k-point, searched from several starting structures in PBEsol, corrected for its size, and set against HSE06's band edges, with the energies of the states that are stable or nearly so from a larger supercell of 160 atoms", "program": "VASP 6.6.1, with our DFT code for the band edges and the permittivity, and pydefect 0.10.1 for the correction", "known_error": "This sort of defect wasn't checked systematically, but donors' levels deeper than 0.1 eV were 0.4 eV from measured ones on average, and anion vacancies' 0.6 eV; formation energies were 0.5 eV off for Schottky and Frenkel pairs, nearly all in halides, and a like calculation of neutral oxygen vacancies was 0.8 eV off; those tests had no larger supercell."}, "notes": ["Charges from +3 to −3 were calculated, in a supercell of 80 atoms whose images lie 10.2 Å apart. There, at one mean-value k-point, away from Γ, VASP relaxed 33 defect structures with PBEsol, and then, with r²SCAN, the best at each charge that the defect held. A relaxation stops, often at its first step in the second functional, once it is predicted to gain under 4 meV more in the first or 8 meV in the second, and that gain is counted. One that runs out of steps may have up to 50 meV left. The size correction (after Kumagai and Oba) uses a static permittivity of 14.6 to 17.7 by axis.", "The remaining notes are on the crystal's structure and ground state.", "The gap in r²SCAN is typically 20 to 30% too narrow, by our tests."], "caution": "Some of these results are doubtful; see the notes after them.", "values": {"host_band_gap_eV": 5.62, "stable_charges": [3, 2, 1, 0, -1, -2, -3], "transition_levels": [{"charges": "+3/+2", "above_valence_band_eV": 3.4, "below_conduction_band_eV": 2.21}, {"charges": "+2/+1", "above_valence_band_eV": 4.43, "below_conduction_band_eV": 1.18}, {"charges": "+1/0", "above_valence_band_eV": 4.79, "below_conduction_band_eV": 0.82}, {"charges": "0/-1", "above_valence_band_eV": 5.06, "below_conduction_band_eV": 0.56}, {"charges": "-1/-2", "above_valence_band_eV": 5.19, "below_conduction_band_eV": 0.43}, {"charges": "-2/-3", "above_valence_band_eV": 5.38, "below_conduction_band_eV": 0.24}], "formation_energy_with_fermi_level_at_valence_band_top_eV": {"+3": -8.29, "+2": -4.89, "+1": -0.46, "0": 4.33, "-1": 9.39, "-2": 14.58, "-3": 19.96}, "formation_energy_with_fermi_level_in_mid_gap_eV": 0.13, "growth_for_these_energies": {"favours_the_defect": "most", "chemical_potentials_from_elements_at_0_K_eV": {"Y": -0.05}, "in_equilibrium_with": ["the phases into which the crystal would decompose, in its place", "elemental Sc", "solid Sc₂O₃ from the Materials Project", "solid Y₃ScO₆ (structure by analogy)"]}, "opposite_growth": {"chemical_potentials_from_elements_at_0_K_eV": {"Y": -8.04}, "in_equilibrium_with": ["the phases into which the crystal would decompose, in its place", "O₂ gas at 1000 K and 1 bar", "solid Sc₂O₃ from the Materials Project", "solid Y₃ScO₆ (structure by analogy)"], "adds_to_formation_energy_eV": 7.99}, "unpaired_electrons": {"+3": 0, "+2": 1, "+1": 0, "0": 1, "-1": 2, "-2": 1, "-3": 0}, "capture_of_a_carrier": {"charge_before": 2, "captures": "hole", "zero_phonon_line_eV": 3.4, "relaxation_energy_eV": 0.92, "mean_phonon_energy_meV": 59, "huang_rhys_factor": null, "classical_barrier_to_nonradiative_capture_eV": 1.69, "emission_peak_if_radiative_eV": 2.49, "emission_width_at_300_K_eV": 0.61}}, "structure": {"cell": {"a": 10.187, "b": 10.213, "c": 10.293}, "sites": [["Y", "8d", 0.25, 0.0322, 0], ["Y", "8e", 0, 0.25, 0.0361], ["Sc", "8b", 0.25, 0.25, 0.25], ["Sc", "8c", 0.4626, 0, 0.25], ["O", "16f", 0.1098, 0.1505, 0.8744], ["O", "16f", 0.1163, 0.1082, 0.1616], ["O", "16f", 0.1577, 0.1224, 0.6182]], "relaxed_in": "r²SCAN", "starting_structure": "an ordered model of a disordered alloy, made by putting other elements into a structure from the Materials Project or the Crystallography Open Database and relaxing it with the learned potential PET-OMat"}, "ground_state": {"method": "r²SCAN", "program": "our DFT code", "energy_above_hull_meV_per_atom": 38, "magnetic_order": "none"}, "notes_on_the_results": {"notes": ["Aligned by the mean electrostatic potential, HSE06's valence-band top lies 0.72 eV below r²SCAN's, and its conduction-band bottom 0.36 eV above r²SCAN's, whose gap is 4.54 eV with the supercell's settings. Unless it is said below, a deep level stays put while those edges move, so its depth changes by that edge's shift.", "With r²SCAN, VASP also relaxed the states that are stable or nearly so in a larger supercell, of 160 atoms whose images lie 14.4 Å apart, and corrected them likewise. That changed their energies by 0.00 eV at +3, +0.04 eV at +2, +0.07 eV at +1, +0.05 eV at 0, +0.09 eV at −1, +0.12 eV at −2 and +0.16 eV at −3. The results include those changes, while the structures, the relaxation that follows a capture and any other state's energy are the first cell's. Counting from the valence-band top, the first cell alone gave (+3/+2) at 3.37 eV; (+2/+1) at 4.40 eV; (+1/0) at 4.81 eV; (0/−1) at 5.02 eV; (−1/−2) at 5.16 eV; (−2/−3) at 5.33 eV.", "At a charge of +3, it has 6 O at 2.14 to 2.45 Å. At a charge of +2, with one unpaired electron and 59% of the atoms' spin on one Sc, it has 6 O at 2.16 to 2.62 Å, and one Sc atom has moved 1.0 Å away from it. At a charge of +1, it has 6 O at 2.17 to 2.60 Å, and one Sc atom has moved 1.0 Å away from it. At a charge of 0, with one unpaired electron and 66% of the atoms' spin on three Y and two Sc, it has 6 O at 2.17 to 2.54 Å, and one Sc atom has moved 0.9 Å away from it. At a charge of −1, with two unpaired electrons and 47% of the atoms' spin on two Sc and one Y, it has 6 O at 2.11 to 2.50 Å, and one Sc atom has moved 0.8 Å away from it.", "These energies put the crystal 38 meV per atom above its competing phases of other formulas, so it is taken as level with them, which narrows the chemical potentials' range or fixes them. From its element at 0 K, whatever else that would form, it costs 0.05 eV less.", "At a charge of +2 the defect can capture a hole from the valence-band top, which frees 3.40 eV. The atoms then move, by 4.5 amu^½ Å in mass-weighted distance, and give 0.92 eV to phonons, so the emission peaks at 2.49 eV. Of that relaxation, 0.23 eV is the correction for the cell's size, mostly for the ions' polarisation beyond it. The motion and its forces are only those within the cell. By the forces that set off that motion, the phonons' mean energy is 59 meV, and so the Huang–Rhys factor is 16. That makes the band 0.55 eV wide at half its height in the cold, and 0.61 eV at 300 K. The two states' parabolas cross 1.7 eV up, which is the classical barrier to capture without light. Any error in HSE06's gap passes into these energies. Stiff modes rule the phonons' mean energy, and far softer ones the atoms' motion, so that Huang–Rhys factor can't be trusted. The hole is taken from its band's edge, though by this method it first traps itself in this crystal, by 0.61 eV, which would lower the zero-phonon line by as much. In our tests in GaN, this method's emission peaks were 0.15 to 0.9 eV too low.", "That near the conduction-band bottom, and at so high a charge, (−2/−3) may not lie in the gap at all, given the error of the correction for the cell's size.", "O₂ is taken as no richer than at 1000 K and 1 bar, and all else is at 0 K. With the Fermi level less than 2.76 eV above the valence-band top its energy is below zero, so it would form until it had pushed the Fermi level back.", "The size correction reaches 1.5 eV in the first supercell, so the energy at a charge of +3 is less sure. The level (−2/−3) lies inside r²SCAN's own conduction band, and would leave the gap if it moved with that edge to HSE06's. By this method, the last electron at a charge of −1, −2 and −3 is bound hardly more deeply, if at all, than one that traps itself in the perfect crystal, which gains 0.47 eV with its self-interaction avoided. So it may belong or pass to the host, and those charges may not be stable. The charges −1 and −2 are stable by 0.09 eV at most, which is within this method's error, so they may not all be stable. Its structure at a charge of −2 and −3 isn't described here, and may differ by bonds that are broken or made. Each charge's spin was chosen at a k-point that splits degenerate levels, and in PBEsol unless another came close there, so a higher one may be the true one. Only its likeliest places were calculated, so a lower one may have been missed. Only the nearest neighbours are listed, so longer bonds may be left out. Where Y has a partly filled d shell, its levels are less sure, since r²SCAN misplaces such a shell. HSE06 often makes so wide a gap too narrow, by a few tenths of an eV or, in the widest, by over 2 eV, so levels may lie further from one edge or both than is given, and one just inside the true gap may be missed. The edges' error also passes into the formation energies of charged states, and of those with a shallow or localised carrier.", "The remaining notes are on the crystal's structure and ground state.", "Another structure of this formula, one from the Materials Project in space group Pnma, lies 23 meV per atom below the crystal."]}, "run_times": {"this_property": ["Our DFT code, r²SCAN single point (40 atoms, 3×3×3 k-mesh): 17 s on 4 vCPUs (AMD EPYC).", "Our DFT code, HSE06 single point with band energies (40 atoms, 16 k-points, bands at 5 k-points): 5.4 min on 16 vCPUs (Intel Xeon).", "Our DFT code, r²SCAN single point with band energies (40 atoms, 32 k-points, bands at 4 k-points): 28 s on 4 vCPUs (Intel Xeon 6975P-C).", "Our DFT code, r²SCAN DFPT Γ-point phonons, permittivity and Born charges with their ground state (40 atoms, 3×3×3 k-mesh, further k-points of its own for the field's response): 7 s on one H100 GPU.", "pydefect, finite-size charge corrections, 46 runs: 1 to 4 s each on 4 vCPUs (AMD EPYC), summing to 2.0 min.", "Its runs, timed or not, include those on the perfect crystal, and any on an element, but not those behind its hull of competing phases."]}}